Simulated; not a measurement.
{"formula": "LaAlO3", "space_group": "R-3c", "property": "a dopant's or impurity's charge states, levels and formation energy", "of": {"defect": "interstitial Ar"}, "series": ["Guests between the atoms in LaAlO3 (R-3c)", "Ar between the atoms in different crystals"], "results": {"r²SCAN": {"method": {"name": "r²SCAN supercell at one k-point, searched from several starting structures in PBEsol, with more supplied afterwards, corrected for its size, and set against HSE06's band edges, with the energies of the states that are stable or nearly so from a larger supercell of 200 atoms", "program": "VASP 6.6.1 for the supercells and the alignment of the band edges, and our DFT code for the host's permittivities, gap in HSE06 and competing phases, with our own scripts for the search, the relaxations and the size correction", "known_error": "As it's run here, against 10 measured levels of interstitials (all in Si or Ge), this method was 0.08 eV off on average, or 7% of the gap (18% at worst), where guessing mid-gap is 27% off. Any that it didn't find in the gap (2) count as at its edge. That passed our mark. The tests of the method as it's run here weren't blind: the calculation, and our rules for which values count, were refined after results on those cases had been seen, though nothing was fitted to them. Formation energies were checked only for 8 interstitial 3d metals in Si, and were 0.43 eV (16%) from measured ones on average, and mostly too low.", "formation_energies": "They are VASP's, all raised by 0.01 eV, which is our DFT code's difference from it on single points at a charge of 0, each with its own elements. That is because VASP's PAW files here are lighter."}, "values": {"host_band_gap_in_HSE06_eV": 5.32, "stable_charges": [2, 0], "transition_levels": [{"charges": "+2/0", "above_valence_band_eV": 2.5, "below_conduction_band_eV": 2.82}], "formation_energy_with_fermi_level_at_valence_band_top_eV": {"+2": 5.66, "+1": 8.73, "0": 10.67}, "formation_energy_with_fermi_level_in_mid_gap_eV": 10.67, "growth_for_these_energies": {"favours_the_defect": "most", "chemical_potentials_from_elements_at_0_K_eV": {"Ar": 0.0}, "in_equilibrium_with": ["elemental Ar"]}, "further_charges_may_be_stable": true}, "bader_charges": {"method": "Bader's partition of r²SCAN's density in our DFT code, on VASP's structures and spins, in units of e. They are usually much smaller than formal charges.", "by_the_cell's_charge": {"+2": {"guest": -0.1, "nearest_neighbours": [{"element": "La", "count": 4, "mean_charge": 2.15, "in_the_perfect_crystal": 2.15}, {"element": "Al", "count": 2, "mean_charge": 2.59, "in_the_perfect_crystal": 2.6}, {"element": "O", "count": 7, "mean_charge": -1.47, "in_the_perfect_crystal": -1.58}]}, "0": {"guest": -0.06, "nearest_neighbours": [{"element": "La", "count": 2, "mean_charge": 2.06, "in_the_perfect_crystal": 2.15}, {"element": "Al", "count": 4, "mean_charge": 2.6, "in_the_perfect_crystal": 2.6}, {"element": "O", "count": 4, "mean_charge": -1.52, "in_the_perfect_crystal": -1.58}]}}}, "second_code": {"method": "Our DFT code repeated the stable states in r²SCAN as single points on VASP's structures and spins, with its own PAW files and its own energies of the elements. It then searched each for a lower electronic state, with the spin free and the atoms held. The structures, the band edges, any change in a larger supercell and any hydrogen-like estimate are taken from the first calculation, so those aren't checked.", "levels_above_valence_band": {"(+2/0)": {"VASP_eV": 2.5, "dft_eV": 2.53, "difference_as_percent_of_the_gap": 0.5}}, "formation_energy_from_the_elements_in_mid_gap": {"VASP_eV": 10.66, "dft_eV": 10.67, "difference_as_percent": 0.1}, "search_by_charge": {"+2": "It found no state more than 0.05 eV lower.", "0": "It found no state more than 0.05 eV lower."}}}, "HSE06": {"method": {"name": "HSE06 supercell at one k-point, with the atoms relaxed from where r²SCAN left them after a search in PBEsol, and from the structures that were supplied afterwards, and corrected for its size, with r²SCAN's changes of energy in a larger supercell of 200 atoms", "program": "Our DFT code, after the semilocal runs in VASP 6.6.1, with our own scripts for the search, the relaxations and the size correction", "known_error": "As it's run here, against 9 measured levels of interstitials (all in Si or Ge), this method was 0.13 eV off on average, or 12% of the gap (28% at worst), where guessing mid-gap is 26% off. Any that it didn't find in the gap (2) count as at its edge. That missed our pass mark, since it lacked over a fifth of the levels. It gave no value for 1 more. The tests of the method as it's run here weren't blind: the calculation, and our rules for which values count, were refined after results on those cases had been seen, though nothing was fitted to them."}, "values": {"host_band_gap_eV": 5.48, "stable_charges": [2, 0], "transition_levels": [{"charges": "+2/0", "above_valence_band_eV": 2.56, "below_conduction_band_eV": 2.92}], "further_charges_may_be_stable": true}}, "DD-RSH-CAM": {"method": {"name": "DD-RSH-CAM supercell at one k-point, with the atoms relaxed from where r²SCAN left them after a search in PBEsol, and from the structures that were supplied afterwards, and corrected for its size, with r²SCAN's changes of energy in a larger supercell of 200 atoms", "program": "Our DFT code, after the semilocal runs in VASP 6.6.1, with our own scripts for the search, the relaxations and the size correction", "known_error": "As it's run here, against 9 measured levels of interstitials (all in Si or Ge), this method was 0.23 eV off on average, or 20% of the gap (54% at worst), and mostly too high, where guessing mid-gap is 26% off. Any that it didn't find in the gap (2) count as at its edge. That missed our pass mark, since it lacked over a fifth of the levels. It gave no value for 1 more. The tests of the method as it's run here weren't blind: the calculation, and our rules for which values count, were refined after results on those cases had been seen, though nothing was fitted to them."}, "values": {"host_band_gap_eV": 6.42, "stable_charges": [2, 0], "transition_levels": [{"charges": "+2/0", "above_valence_band_eV": 3.43, "below_conduction_band_eV": 2.99}], "further_charges_may_be_stable": true}}}, "agreement": "The functionals r²SCAN, HSE06 and DD-RSH-CAM agree that this defect can turn positive (a donor level), and that it is stable at a charge of +2 and 0. A level counts here however deep it is, and needn't dope the crystal. Further charges may be stable in each. The one level that can be compared is (+2/0): r²SCAN, HSE06 and DD-RSH-CAM put it 47%, 47% and 53% of the way up their gaps, and differ by 6% of the gap. These results aren't independent: they share the structures that were supplied, the hybrids otherwise start from r²SCAN's structures and spins, or from each other's, and try no other charge, and r²SCAN takes HSE06's band edges.", "formation_energy_from_the_elements_in_mid_gap": {"about": "The guest comes from its element at 0 K, and any atom that it replaces returns to its own, so no compound limits their chemical potentials. The Fermi level is in the middle of HSE06's gap, and each method has its own lowest charge there. The elements have r²SCAN's structures and magnetic orders in each method, but for weak moments and moves worth under 0.05 eV, and any change that r²SCAN found in a larger supercell is added in each. Unless it's noted otherwise, the r²SCAN and rev-vdW-DF2 values are VASP's, shifted by our DFT code's difference from it on single points in r²SCAN. The HSE06 value comes from the same code and supercells as its levels, with no dispersion forces. The rev-vdW-DF2 value comes from single points in VASP on r²SCAN's structures and spins, at each charge within 0.5 eV of the lowest in r²SCAN. HSE06's and rev-vdW-DF2's formation energies haven't been checked against measurements.", "r²SCAN": {"program": "VASP, shifted towards our DFT code", "charge": 0, "energy_eV": 10.67}, "HSE06": {"program": "our DFT code", "charge": 0, "energy_eV": 10.52, "by_charge_with_fermi_level_at_valence_band_top_eV": {"+2": 5.39, "0": 10.52}}, "rev-vdW-DF2": {"program": "VASP, shifted towards our DFT code", "charge": 0, "energy_eV": 10.11}, "agreement": {"on_the_sign": "they agree", "spread_eV": 0.56, "spread_as_percent_of_the_mean_size": 5}}, "explaining_quantities": {"about": "These are for the first supercell, and the charges that came out stable, except those whose energy is only an estimate. Each functional relaxes from the last one's structure, and stops once it's predicted to gain under 8 meV more (16 in r²SCAN, after its first step), so distances may be a few hundredths of an Å off its own minimum, or still the last one's. One k-point can split bonds that should be equal, by as much as 6% for a soft centre in a narrow gap, and so a splitting of that size doesn't show a real distortion. A guest's move off its site may be false too. Orbitals are Kohn–Sham ones at the supercell's one k-point, which misses the band edges, and count from that functional's own valence-band top with no correction for the cell's charge, so they aren't transition levels. The nearest atoms needn't all be bonded.", "host_band_edges_on_r²SCAN's_structure_with_the_mean_potentials_aligned": {"r²SCAN": {"valence_band_top_eV": 0.0, "conduction_band_bottom_eV": 4.39}, "HSE06": {"valence_band_top_eV": -0.78, "conduction_band_bottom_eV": 4.54}}, "host_static_permittivity_in_r²SCAN_principal_values": [26.1, 26.1, 29.2], "r²SCAN": {"moments_and_shares": "within VASP's atomic spheres", "by_charge": {"+2": {"nearest_atoms_Å": {"Al": [2.28, 2.33], "O": [2.49, 2.68, 2.69, 2.69, 2.72, 2.76, 2.76, 2.83], "La": [2.73]}, "largest_move_of_a_host_atom_Å": 2.49, "the_cell's_moment_μB": 0, "highest_filled_orbital": {"eV": -0.01, "percent_on_the_guest": 0}, "lowest_empty_orbital": {"eV": 4.69, "percent_on_the_guest": 0}}, "0": {"nearest_atoms_Å": {"O": [2.31, 2.32, 2.32, 2.34], "La": [2.49, 2.53], "Al": [2.7, 2.71, 2.73, 2.76]}, "largest_move_of_a_host_atom_Å": 0.64, "the_cell's_moment_μB": 0, "highest_filled_orbital": {"eV": 0.38, "percent_on_the_guest": 11}, "lowest_empty_orbital": {"eV": 4.65, "percent_on_the_guest": 0}}}}, "HSE06": {"moments_and_shares": "Hirshfeld's and Voronoi's, in our DFT code", "by_charge": {"+2": {"nearest_atoms_Å": {"Al": [2.29, 2.35], "O": [2.49, 2.69, 2.69, 2.69, 2.73, 2.76, 2.77, 2.85], "La": [2.72]}, "largest_move_of_a_host_atom_Å": 2.48, "the_cell's_moment_μB": 0, "highest_filled_orbital": {"eV": -0.04, "percent_on_the_guest": 0}, "lowest_empty_orbital": {"eV": 5.86, "percent_on_the_guest": 2}}, "0": {"nearest_atoms_Å": {"O": [2.32, 2.33, 2.33, 2.34], "La": [2.49, 2.52], "Al": [2.7, 2.71, 2.73, 2.76]}, "largest_move_of_a_host_atom_Å": 0.64, "the_cell's_moment_μB": 0, "highest_filled_orbital": {"eV": 0.35, "percent_on_the_guest": 8}, "lowest_empty_orbital": {"eV": 5.76, "percent_on_the_guest": 1}}}}, "DD-RSH-CAM": {"moments_and_shares": "Hirshfeld's and Voronoi's, in our DFT code", "by_charge": {"+2": {"nearest_atoms_Å": {"Al": [2.29, 2.35], "O": [2.49, 2.69, 2.69, 2.69, 2.73, 2.77, 2.77, 2.86], "La": [2.73]}, "largest_move_of_a_host_atom_Å": 2.49, "the_cell's_moment_μB": 0, "highest_filled_orbital": {"eV": -0.05, "percent_on_the_guest": 0}, "lowest_empty_orbital": {"eV": 6.89, "percent_on_the_guest": 2}}, "0": {"nearest_atoms_Å": {"O": [2.32, 2.32, 2.33, 2.34], "La": [2.5, 2.53], "Al": [2.71, 2.72, 2.73, 2.77]}, "largest_move_of_a_host_atom_Å": 0.65, "the_cell's_moment_μB": 0, "highest_filled_orbital": {"eV": 0.37, "percent_on_the_guest": 9}, "lowest_empty_orbital": {"eV": 6.81, "percent_on_the_guest": 1}}}}}, "structure": {"host": {"relaxed_in": "r²SCAN", "relaxed_by": "our DFT code", "cell": {"a": 5.369, "c": 13.111}, "sites": [["La", "6a", 0, 0, 0.25], ["Al", "6b", 0, 0, 0], ["O", "18e", 0.47, 0, 0.25]], "starting_structure": "a measured one from the Crystallography Open Database"}, "defect_in_r²SCAN": {"supercell_vectors_Å": [[-5.369, 3.1, 8.74], [-5.369, -3.1, -8.74], [0.0, -6.199, 8.74]], "the_16_nearest_atoms_from_the_guest_by_charge_Å": {"+2": [["Al", -0.37, -1.8, -1.35], ["Al", -0.59, 1.79, 1.37], ["O", 0.3, 2.47, -0.05], ["O", 0.88, 1.08, 2.29], ["O", -1.62, -2.14, 0.03], ["O", 0.98, -2.49, -0.26], ["O", 0.97, -0.94, -2.36], ["La", 2.73, 0.04, -0.11], ["O", -1.68, 0.59, 2.1], ["O", -1.63, -0.64, -2.13], ["O", -1.87, 2.13, 0.04], ["La", -0.4, -1.63, 2.31], ["O", 1.72, 2.31, 0.14], ["La", -0.36, 1.65, -2.39], ["La", -3.11, 0.01, -0.04], ["O", 2.07, -1.39, 1.97]], "0": [["O", -1.61, 0.95, -1.36], ["O", 1.67, -1.05, 1.23], ["O", -1.64, -0.93, 1.37], ["O", 1.67, 0.79, -1.44], ["La", 0.05, 2.05, 1.42], ["La", 0.05, -2.06, -1.46], ["Al", -2.7, -0.04, -0.04], ["Al", 0.04, -1.61, 2.18], ["Al", 0.04, 1.54, -2.26], ["Al", 2.76, -0.04, -0.04], ["O", 2.51, 1.55, 1.04], ["O", -2.45, -1.62, -1.12], ["O", 0.17, 3.02, -1.03], ["O", 0.17, 0.0, 3.22], ["O", -0.09, -3.11, 0.98], ["O", -2.74, 1.55, 1.04]]}}}, "notes": {"on all the methods": ["Where this defect is positive, the Ar atom itself probably stays neutral, and the carriers lie mostly on the host's atoms, so those levels aren't Ar's own. It wasn't tested whether the same distortion would hold them without the Ar, and no barrier to it was calculated.", "Charges from +2 to −2 were calculated, in a supercell of 80 atoms whose images lie 10.7 Å apart. There, at one mean-value k-point, away from Γ, VASP relaxed 49 defect structures with PBEsol, and then, with r²SCAN, the best at each charge that the defect held. A relaxation stops, often at its first step in the second functional, once it is predicted to gain under 4 meV more in the first or 8 meV in the second (16 after its first step), and that gain is counted. One that runs out of steps may have up to 50 meV left. The size correction (after Kumagai and Oba) uses a static permittivity of 26 to 29 by axis. Of the structures in PBEsol, 28 began from random places, at charges of +2, +1 and 0. Where PBEsol left other forms near the best there, the lowest few were relaxed in r²SCAN too. Last, four in PBEsol began from the best structure of a nearby charge. That stage found no clearly lower state that is counted. Since the first supercell's size can decide between close structures, two more of them, at a charge of +2, were relaxed in r²SCAN in a larger one too. No clearly lower state came of that. After all that, one more structure was supplied, since other runs of ours suggested a lower state or a further stable charge. At +2 there was one that we had reached by relaxations, at this charge or others, from a starting structure with the guest in a host atom's place and that atom beside it. That one was relaxed in r²SCAN in the first supercell and, if it was sound there, in the larger one, which decides. That lowered r²SCAN's own state by 0.33 eV at +2. Each form that we had reached so was also tried in PBEsol at any nearby charge where it seemed promising, and only the best were supplied.", "Much of the conduction-band bottom lies on La, whose 4f levels r²SCAN misplaces, so the defect's levels are less sure than usual.", "The search didn't go past a charge of +2, at which two O are bonded to each other. Such a state can often take a further hole, so a higher charge may be stable.", "But for what was supplied, only its likeliest places and some random ones were calculated, so a lower one may have been missed.", "A guest that takes a host atom's site, and leaves that atom between the others, can count as this defect too, but the search often misses such forms. The values aren't compared with those of the two as separate defects, which may cost less.", "At a charge of +2 it has in effect taken one O's site in the first supercell, so the atom without a site is the host's.", "Only the nearest neighbours are listed, so longer bonds may be left out.", "Every value leaves out spin–orbit coupling, which in r²SCAN hardly changes the host's gap.", "The host was relaxed with its symmetry kept. On a coarser k-mesh that both codes took, VASP's gap with the supercell's PAW files differs from our DFT code's in HSE06 by +0.005 eV (+0.1%), and in DD-RSH-CAM by +0.012 eV (+0.2%).", "DD-RSH-CAM's share of exact exchange comes from the electronic permittivity in r²SCAN, and wasn't made self-consistent. Fitted to the screening in the random-phase approximation on r²SCAN's bands, its inverse range is 1.53 Å⁻¹.", "The search can still miss a lower structure. In 91 settled defects of a random sample, twelve further random starting structures at each charge that they held lowered the least energy at some Fermi level by over 0.1 eV in 11, in r²SCAN's first supercell. The median of those falls was 0.4 eV (17% of the gap), and the largest 1.9 eV. Counting unstable charges too, 27 of 424 states fell by over 0.1 eV. This record's values include no such further random structures.", "To scale any error here, 0.1 eV is 1.9% of this crystal's gap in HSE06. The tests and other runs of ours that the methods' notes cite mostly used earlier builds of the programs."], "on r²SCAN": ["Aligned by the mean electrostatic potential, HSE06's valence-band top lies 0.78 eV below r²SCAN's, and its conduction-band bottom 0.14 eV above r²SCAN's, whose gap is 4.39 eV with the supercell's settings. Unless it is said below, a deep level stays put while those edges move, so its depth changes by that edge's shift.", "With r²SCAN, VASP also relaxed the states that are stable or nearly so in a larger supercell, of 200 atoms whose images lie 14.2 Å apart, and corrected them likewise. That changed their energies by −0.20 eV at +2, −0.24 eV at +1 and −0.38 eV at 0. The results include those changes, while the structures are the first cell's. Any other charge takes the change of the nearest one that was repeated. Counting from the valence-band top, the first cell alone gave (+2/0) at 2.59 eV. A still larger cell might move the formation energy by up to as much again, either way.", "The level (+2/0) takes more than one electron at once (negative U), and there the charge +1 lies 0.57 eV higher.", "At a charge of 0, it has 4 O at 2.31 to 2.34 Å, 2 La at 2.49 to 2.53 Å and 4 Al at 2.70 to 2.76 Å. At a charge of +2, it has 2 Al at 2.28 to 2.33 Å, 7 O at 2.49 to 2.76 Å and 4 La at 2.73 to 3.11 Å, and one O atom has moved 2.5 Å away from it, and two O have formed a bond of 1.44 Å.", "HSE06 often makes so wide a gap too narrow, by a few tenths of an eV or, in the widest, by over 2 eV, so levels may lie further from one edge or both than is given, and one just inside the true gap may be missed. The edges' error also passes into the formation energies of charged states, and of those with a shallow or localised carrier.", "At a charge of +2, some of the holes are in a bond between the host's own O atoms. In r²SCAN the lowest such bond that we found in the perfect crystal, calculated likewise, has its own level (+2/0) 0.00 eV above the valence-band top. To move two of the defect's holes into one far away would cost 5.01 eV at +2.", "The chemical potentials rest on energies at 0 K in r²SCAN, by our DFT code, of the elements, the host and any competing phases, each relaxed within its symmetry and searched for lower magnetic states in small cells. Those phases were picked from lists of known and predicted crystals by earlier calculations and learned potentials' estimates, so one may have been missed. Unmeasured cells that seem to be only the host with a little of the guest weren't counted.", "Between the charges +2 and 0 this Ar's Bader charge changes by only 0.04 e, so the carriers that make that difference probably lie mostly on the host's atoms."], "on HSE06": ["Our DFT code then relaxed the perfect cell and four of the defect's structures in HSE06, on the same lattice. The perfect cell's atoms moved by up to 0.03 Å, which gained 0.03 eV, and the defect's structures were given the same moves beforehand. The valence-band top and the gap of 5.48 eV are HSE06's by our DFT code for the crystal's own cell, whose atoms were relaxed likewise, but on a k-mesh and with its symmetry kept. That widened the gap by 0.16 eV.", "At each structure's end our DFT code searched for a lower electronic state, with the net spin free. The atoms were held in that search, so it can miss a state that is lower only once they have moved. For the states that count it found none more than 0.03 eV lower.", "Last, this hybrid relaxed the defect straight from each supplied structure. At +2 that gave the state that counts, whose gain on relaxing is from there.", "With r²SCAN, VASP also relaxed the states that are stable or nearly so in a larger supercell, of 200 atoms whose images lie 14.2 Å apart, and corrected them likewise. That changed their energies by −0.20 eV at +2, −0.24 eV at +1 and −0.38 eV at 0. HSE06 wasn't run in that cell, and its energies at those charges are given the same changes. Any other charge takes the change of the nearest one that was repeated.", "As the Fermi level rises through the gap, the defect's charge goes from +2 to 0. (+2/0) lies 2.56 eV above the valence-band top and 2.92 eV below the conduction-band bottom. It takes more than one electron at once (negative U), and there the charge +1 lies 0.74 eV higher. No negative state was found to be stable in the gap.", "Counting from the valence-band top, the study from r²SCAN's energies, in HSE06's gap of 5.32 eV on r²SCAN's structure, has (+2/0) at 2.50 eV.", "At a charge of 0, it has 4 O at 2.33 Å, 2 La at 2.49 to 2.52 Å and 4 Al at 2.70 to 2.76 Å. At a charge of +2, it has 2 Al at 2.29 to 2.35 Å, 7 O at 2.49 to 2.77 Å and 4 La at 2.72 to 3.14 Å, and one O atom has moved 2.5 Å away from it, and two O have formed a bond of 1.40 Å.", "The defect's own relaxation in HSE06 gained 0.02 eV at +2, 0.06 eV at +1 and 0.02 eV at 0.", "HSE06 often makes so wide a gap too narrow, by a few tenths of an eV or, in the widest, by over 2 eV, so levels may lie further from one edge or both than is given, and one just inside the true gap may be missed.", "At a charge of +2, some of the holes are in a bond between the host's own O atoms. In HSE06 the lowest such bond that we found in the perfect crystal, calculated likewise, has its own level (+2/0) 0.11 eV above the valence-band top. To move two of the defect's holes into one far away would cost 4.90 eV at +2."], "on DD-RSH-CAM": ["Our DFT code then relaxed the perfect cell and four of the defect's structures in DD-RSH-CAM, on the same lattice. The perfect cell's atoms moved by up to 0.02 Å, which gained 0.02 eV, and the defect's structures were given the same moves beforehand. The valence-band top and the gap of 6.42 eV are DD-RSH-CAM's by our DFT code for the crystal's own cell, whose atoms were relaxed likewise, but on a k-mesh and with its symmetry kept. That widened the gap by 0.10 eV. DD-RSH-CAM's share of exact exchange falls from 100% at short range to 23% at long range, which is the inverse of the crystal's electronic permittivity, and is half way between at 0.3 Å.", "At each structure's end our DFT code searched for a lower electronic state, with the net spin free. The atoms were held in that search, so it can miss a state that is lower only once they have moved. For the states that count it found none more than 0.03 eV lower.", "Last, this hybrid relaxed the defect straight from each supplied structure. At +2 that gave the state that counts, whose gain on relaxing is from there.", "With r²SCAN, VASP also relaxed the states that are stable or nearly so in a larger supercell, of 200 atoms whose images lie 14.2 Å apart, and corrected them likewise. That changed their energies by −0.20 eV at +2, −0.24 eV at +1 and −0.38 eV at 0. DD-RSH-CAM wasn't run in that cell, and its energies at those charges are given the same changes. Any other charge takes the change of the nearest one that was repeated.", "As the Fermi level rises through the gap, the defect's charge goes from +2 to 0. (+2/0) lies 3.43 eV above the valence-band top and 2.99 eV below the conduction-band bottom. It takes more than one electron at once (negative U), and there the charge +1 lies 0.70 eV higher. No negative state was found to be stable in the gap.", "Counting from the valence-band top, the study from r²SCAN's energies, in HSE06's gap of 5.3 eV, has (+2/0) at 2.50 eV. That puts (+2/0) 2.82 eV below HSE06's conduction-band bottom.", "At a charge of 0, it has 4 O at 2.33 Å, 2 La at 2.50 to 2.53 Å and 4 Al at 2.71 to 2.77 Å. At a charge of +2, it has 2 Al at 2.29 to 2.35 Å, 7 O at 2.49 to 2.77 Å and 4 La at 2.73 to 3.14 Å, and one O atom has moved 2.5 Å away from it, and two O have formed a bond of 1.39 Å.", "The defect's own relaxation in DD-RSH-CAM gained 0.04 eV at +2, 0.06 eV at +1 and 0.02 eV at 0.", "In our tests on oxides of Zn, Cd or main-group metals, DD-RSH-CAM's gap was usually wider than the measured one, in nine of them by 0.7 eV on average. So this gap may be too wide, and levels may lie nearer one edge or both than is given.", "At a charge of +2, some of the holes are in a bond between the host's own O atoms. In DD-RSH-CAM the lowest such bond that we found in the perfect crystal, calculated likewise, has its own level (+2/0) 0.89 eV above the valence-band top. To move two of the defect's holes into one far away would cost 5.06 eV at +2."]}, "run_times": ["HSE06 single point, with a search for lower states, in our DFT code (80 atoms): 240 s on 8 vCPUs (AMD EPYC).", "HSE06 relaxation, with a search for lower states, in our DFT code, 5 runs (80 to 81 atoms): 300 to 2,877 s each on 8 vCPUs (AMD EPYC, Intel Xeon).", "HSE06 band edges of the host in our DFT code (10 atoms): 9 s on 16 vCPUs (AMD EPYC).", "HSE06 relaxation of the host's own cell in our DFT code (10 atoms): 35 s on 8 vCPUs (Intel Xeon).", "HSE06 band edges of the host in our DFT code (10 atoms): 36 s on 8 vCPUs (Intel Xeon).", "DD-RSH-CAM single point, with a search for lower states, in our DFT code (80 atoms): 349 s on 8 vCPUs (AMD EPYC).", "DD-RSH-CAM relaxation, with a search for lower states, in our DFT code, 5 runs (80 to 81 atoms): 354 to 3,017 s each on 8 vCPUs (AMD EPYC, Intel Xeon).", "DD-RSH-CAM band edges of the host in our DFT code (10 atoms): 19 s on 16 vCPUs (AMD EPYC).", "DD-RSH-CAM relaxation of the host's own cell in our DFT code (10 atoms): 54 s on 8 vCPUs (Intel Xeon).", "DD-RSH-CAM band edges of the host in our DFT code (10 atoms): 38 s on 8 vCPUs (AMD EPYC).", "HSE06 single point of a reference in our DFT code (1 atoms): 6 s on 8 vCPUs (AMD EPYC).", "r²SCAN single point, with a search for lower states, in our DFT code, 3 runs (80 to 81 atoms): 42 to 140 s each on 8 vCPUs (AMD EPYC, AMD EPYC 9755, Intel Xeon).", "r²SCAN single point of a reference in our DFT code (1 atoms): 6 s on 8 vCPUs (Intel Xeon)."]}